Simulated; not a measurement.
{"formula": "NiRh6Ir", "space_group": "C2/m", "property": "relaxed structure and formation energy", "method": {"name": "r²SCAN", "program": "dft", "known_error": "On magnetic metals in our tests, it missed measured formation enthalpies by 0.08 eV per atom and volumes by 2% on average. Its competing phases and elements may have used any of our builds. Put on one zero, their energies agreed within 0.13 meV per atom in nine of ten, but about one magnetic run in fifty ended in another state."}, "notes": ["A learned potential took the relaxation's first steps, and DFT finished it. No distortion of lower symmetry was looked for, except any that an order of spins or orbitals brings, so the crystal may be unstable against one.", "The values with spin–orbit coupling rest on a further run, with no atom moved and the spins started along c. All the others leave it out.", "The hull is built from a list of measured and predicted phases of these elements, in the same method. Most of those were relaxed by a learned potential and then loosely by DFT, which in a few left the potential's cell as it was.", "In our tests the cohesive energies of 22 transition metals missed by 0.4 eV per atom on average, and a compound carries its elements' errors in proportion.", "The states at the Fermi level are averaged over about 0.1 eV.", "A label such as Rh1 counts that element's sites, in the structure's order.", "The formation energy is relative to ferromagnetic fcc Ni, fcc Rh and fcc Ir.", "Our list of phases has no other structure of this formula, so none was compared.", "r²SCAN can give a metal moments that are too large, or that the real one lacks, and can choose the wrong order."], "caution": "Some of these results are doubtful; see the notes after them.", "values": {"formation_energy_eV_per_atom": 0.009, "energy_above_hull_meV_per_atom": 20, "cohesive_energy_eV_per_atom": 5.54, "band_gap_eV": 0.0, "states_at_fermi_level_per_eV_per_atom": 1.16, "unenhanced_sommerfeld_coefficient_mJ_per_K2_per_mol_of_atoms": 2.73, "density_g_per_cm3": 13.39, "volume_Å3_per_atom": 13.46, "magnetic_order": "antiferromagnetic", "kind_of_order_is_decided_in_this_method": false, "net_moment_μB_per_formula_unit": 0.0, "formation_energy_with_spin_orbit_eV_per_atom": 0.003, "band_gap_with_spin_orbit_eV": 0.0, "states_at_fermi_level_with_spin_orbit_per_eV_per_atom": 1.17, "dimensions_of_bonding": 3, "is_polar": false, "nearest_neighbours_Å": {"Ni–Rh": 2.64, "Rh–Rh": 2.64, "Rh–Ir": 2.67}, "neighbours": {"Ni": "12 Rh (2 at 2.64, 4 at 2.65 and 6 at 2.67 Å) [cuboctahedron]", "Rh1": "1 Ni at 2.64 Å, 8 Rh (2 at 2.66, 3 at 2.67 and 3 at 2.70 Å) and 3 Ir (1 at 2.67 and 2 at 2.69 Å) [cuboctahedron]", "Rh2": "8 Rh at 2.64 to 2.68 Å, 3 Ni (2 at 2.65 and 1 at 2.67 Å) and 1 Ir at 2.70 Å [cuboctahedron]", "Rh3": "8 Rh at 2.64 to 2.70 Å, 2 Ir at 2.67 Å and 2 Ni at 2.67 Å [cuboctahedron]", "Ir": "12 Rh (6 at 2.67, 4 at 2.69 and 2 at 2.70 Å) [cuboctahedron]"}, "shortest_distances_of_other_pairs_Å": {"Ni–Ni": 3.78, "Ir–Ir": 3.78, "Ni–Ir": 3.78}, "lowest_mixture_of_other_formulas": [{"formula": "Rh4Ir", "space_group": "I4/m", "share_of_atoms": 0.625, "formation_energy_eV_per_atom": -0.018, "structure_is_from": "Alexandria"}, {"formula": "Rh", "share_of_atoms": 0.219}, {"formula": "Ni4Rh", "space_group": "I4/m", "share_of_atoms": 0.156, "formation_energy_eV_per_atom": -0.002, "structure_is_from": "Alexandria"}], "energy_above_that_mixture_meV_per_atom": 20}, "structure": {"cell": {"a": 8.442, "b": 3.777, "c": 7.559, "beta": 116.67}, "sites": [["Ni", "2a", 0, 0, 0], ["Rh", "4i", 0.2467, 0, 0.3712], ["Rh", "4i", 0.2528, 0, 0.8787], ["Rh", "4i", 0.4988, 0, 0.2495], ["Ir", "2c", 0, 0, 0.5]], "relaxed_in": "r²SCAN", "before_relaxation": {"source": "a calculated one from the Alexandria database", "space_group": "C2/m", "cell": {"a": 8.535, "b": 3.815, "c": 7.65, "beta": 116.61}, "sites": [["Ni", "2a", 0, 0, 0], ["Rh", "4i", 0.2474, 0, 0.3719], ["Rh", "4i", 0.2529, 0, 0.8784], ["Rh", "4i", 0.4989, 0, 0.2499], ["Ir", "2c", 0, 0, 0.5]]}}, "notes_on_the_results": {"notes": ["The magnetic order is undecided, since the lowest states are too close to rank with confidence."]}, "run_times": {"relaxation_and_ground_state": ["The learned potential PET-OMat, first guess at the structure, which DFT may not use (8 atoms): 8 s on 4 vCPUs (Intel Xeon).", "r²SCAN single point, 2 runs (8 atoms): 15 s (100 k-points, spin-polarised) and 15 s (375 k-points, light settings) on 4 vCPUs (AMD EPYC).", "r²SCAN single point, 12 runs (spin-polarised): from 9 s (8 atoms, 375 k-points, light settings) to 65 s (32 atoms, 108 k-points, light settings) on 16 vCPUs, summing to 5.4 min.", "r²SCAN relaxation, 2 runs (spin-polarised): 22 s (8 atoms, 400 k-points, 5 steps) and 1.8 min (16 atoms, 507 k-points, 4 steps) on 16 vCPUs.", "r²SCAN single point with band energies (16 atoms, 507 k-points, bands at 333 k-points, spin-polarised): 72 s on 16 vCPUs (AMD EPYC).", "r²SCAN single point with density of states (16 atoms, 96 k-points, 768-point k-mesh for the density of states, spin-polarised): 38 s on 16 vCPUs (AMD EPYC).", "r²SCAN+SOC single point with density of states (16 atoms, 96 k-points, 768-point k-mesh for the density of states): 2.2 min on 16 vCPUs (AMD EPYC).", "Together these used 3.1 vCPU-hours."]}}